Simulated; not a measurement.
{"formula": "C2H5LiS", "space_group": "P2_1/c", "property": "one free layer's structure and bands, and the energy to peel it off the crystal", "method": {"name": "r²SCAN+rVV10, with HSE06 for the gap that is marked so", "program": "dft", "known_error": "In our tests its exfoliation energies lay within the wide scatter of measurements for three crystals and 35% under the one measurement for a fourth, the gaps of 11 monolayers were on average a fifth narrower than tunnelling spectra give on a substrate (which itself narrows them), and the ionisation energies of three dichalcogenides were within 0.15 eV of the usual values on a substrate, so that with the narrow gaps their affinities came out 0.4 to 0.6 eV too large, while wide-gap BN's ionisation energy was 1.5 eV too small. Those tests were all without HSE06."}, "notes": ["X lies along the layer's a, and Y along its b.", "The layer's values leave out spin–orbit coupling.", "The shortest contact between the crystal's layers is H–H.", "The layer was relaxed with about 14 Å of vacuum between its images, keeping its symmetry, and wasn't tested for distortions or unstable vibrations. Its cell is converged to about 0.3% by its stress, with any steps made between relaxations in fixed cells.", "The space group and the ground state are the bulk crystal's, as are the sizes of the errors in the later notes, though their warnings about the method hold for the layer too.", "The remaining notes are on the crystal's structure and ground state.", "The gap in r²SCAN+rVV10 is typically 20 to 30% too narrow, by our tests."], "caution": "Some of these results are doubtful; see the notes after them.", "structure": {"free_layer": {"layer_group_in_its_standard_setting": "p2_1/b11", "cell": {"a": 5.061, "b": 9.648, "gamma": 90.0}, "columns": ["element", "x", "y", "height_Å"], "atoms": [["Li", 0.1469, 0.4016, -0.039], ["Li", 0.3531, 0.9016, -0.039], ["Li", 0.6469, 0.0984, 0.039], ["Li", 0.8531, 0.5984, 0.039], ["C", 0.0765, 0.7562, -2.76], ["C", 0.4235, 0.2562, -2.76], ["C", 0.6902, 0.9355, -1.455], ["C", 0.8098, 0.4354, -1.455], ["C", 0.1902, 0.5646, 1.455], ["C", 0.3098, 0.0646, 1.455], ["C", 0.5765, 0.7438, 2.76], ["C", 0.9235, 0.2438, 2.76], ["H", 0.155, 0.8424, -3.344], ["H", 0.345, 0.3424, -3.344], ["H", 0.5825, 0.2057, -3.311], ["H", 0.9175, 0.7057, -3.311], ["H", 0.2334, 0.6809, -2.567], ["H", 0.2666, 0.1809, -2.567], ["H", 0.5445, 0.8842, -2.1], ["H", 0.9555, 0.3842, -2.1], ["H", 0.7315, 0.5237, -2.025], ["H", 0.7685, 0.0237, -2.025], ["H", 0.2315, 0.9763, 2.025], ["H", 0.2685, 0.4763, 2.025], ["H", 0.0445, 0.6158, 2.1], ["H", 0.4555, 0.1158, 2.1], ["H", 0.7334, 0.8191, 2.567], ["H", 0.7666, 0.3191, 2.567], ["H", 0.0825, 0.2943, 3.311], ["H", 0.4175, 0.7943, 3.311], ["H", 0.655, 0.6576, 3.344], ["H", 0.845, 0.1576, 3.344], ["S", 0.5483, 0.3182, -1.159], ["S", 0.9516, 0.8182, -1.159], ["S", 0.0483, 0.1818, 1.159], ["S", 0.4517, 0.6818, 1.159]], "relaxed_in": "r²SCAN+rVV10"}, "bulk_crystal": {"cell": {"a": 8.008, "b": 5.092, "c": 9.616, "beta": 102.57}, "sites": [["Li", "4e", 0.0062, 0.1473, 0.4034], ["C", "4e", 0.1869, 0.6907, 0.9696], ["C", "4e", 0.3421, 0.0861, 0.8149], ["H", "4e", 0.2579, 0.7295, 0.5715], ["H", "4e", 0.2722, 0.5502, 0.9331], ["H", "4e", 0.3096, 0.2388, 0.7335], ["H", "4e", 0.4181, 0.171, 0.9126], ["H", "4e", 0.4151, 0.5675, 0.276], ["S", "4e", 0.1423, 0.5497, 0.3452]], "relaxed_in": "r²SCAN+rVV10", "starting_structure": "a measured one from the Crystallography Open Database"}}, "values": {"exfoliation_energy_meV_per_Å2": 8.6, "exfoliation_energy_meV_per_atom": 12, "layer_band_gap_eV": 3.79, "layer_gap_is_direct": null, "layer_least_direct_gap_eV": 3.79, "layer_least_direct_gap_at": "Γ", "layer_band_gap_hse06_eV": 4.35, "layer_ionisation_energy_eV": 4.66, "layer_electron_affinity_eV": 0.88, "layer_magnetic_order": "none", "layer_thickness_between_outermost_nuclei_Å": 6.69, "layer_strain_when_freed_percent": {"least": -0.6, "greatest": 0.3}, "layer_spacing_in_the_crystal_Å": 7.82, "shortest_contact_between_layers_Å": 2.43}, "ground_state": {"method": "r²SCAN+rVV10", "program": "dft", "energy_above_hull_meV_per_atom": 265, "magnetic_order": "none"}, "notes_on_the_results": {"notes": ["The layer's gap comes out indirect, with its valence top at a point 0.9 of the way from Γ to X and its conduction bottom at Γ, but by under 0.1 eV, too little for the method to settle.", "In HSE06, by the DFT code, at the same positions and without spin–orbit coupling, the layer's gap is 4.35 eV, direct or nearly so. The crystal's gap in HSE06 is 4.48 eV.", "The lowest empty level lies so near the vacuum's that it may be a diffuse state, which spreads out from the layer's faces. Its depth, and so the gap and the affinity, can depend much on the functional."]}, "run_times": {"this_property": ["r²SCAN+rVV10 single point, 11 runs (36 atoms): from 7 s to 12 s (both of those: 60 k-points) on 16 vCPUs (AMD EPYC), summing to 93 s.", "r²SCAN+rVV10 relaxation in a fixed cell, 7 runs (36 atoms): from 11 s (15 k-points, cell with vacuum, 4 steps) to 20 s (60 k-points, 7 steps) on 16 vCPUs (AMD EPYC), summing to 1.7 min.", "r²SCAN+rVV10 single point with band energies, 3 runs (36 atoms, 15 k-points, cell with vacuum): from 12 s (bands at 16 k-points) to 18 s (bands at 37 k-points) on 16 vCPUs (AMD EPYC), summing to 43 s.", "HSE06 single point with band energies (36 atoms, 6 k-points, bands at 2 k-points, cell with vacuum): 22 s on 32 vCPUs (AMD EPYC).", "HSE06 single point with band energies (36 atoms, 18 k-points, bands at 3 k-points): 31 s on 16 vCPUs (AMD EPYC).", "Together these used 83 vCPU-minutes."]}}